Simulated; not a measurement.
{"formula": "Na3Np2VN6", "space_group": "C2/m", "property": "magnetic ground state among collinear orders", "method": {"name": "r²SCAN", "program": "dft", "known_error": "On compounds of Ce, Yb and the actinides in our tests, it told rightly whether a magnet has a net moment or is an antiferromagnet in 29 of 41, and gave moments to 30 of 43 that have no magnetic order."}, "notes": ["The moments are spins alone, and a site's is that within a sphere whose radius is about 0.4 of its atom's shortest bond.", "A label such as N1 counts that element's sites, in the structure's order.", "The values with spin–orbit coupling rest on a further run, with no atom moved and the spins started along c. All the others leave it out. A small change in an actinide's spin doesn't show that the coupling matters little.", "A partly filled 5f shell has several states in r²SCAN, and a calculation can end in one that is up to 0.1 eV per atom above the lowest, with another gap and another ranking of the magnetic orders. In our tests, r²SCAN's volumes for metals with moments on uranium, plutonium or americium ran from 6% too small to 15% too large.", "The moments on neptunium are the spins alone, without the orbital moment, which opposes the spin and is usually as large or larger. The real moments on neptunium, and their order, may be quite different, and in many such metals they vanish.", "r²SCAN puts the filled 5f levels of neptunium too high and the empty ones too low, so the real gap may be much wider than r²SCAN's.", "The ground state's two gaps alone don't show whether spin–orbit coupling has inverted the bands."], "caution": "Some of these results are doubtful; see the notes after them.", "structure": {"cell": {"a": 5.699, "b": 9.882, "c": 5.912, "beta": 108.52}, "sites": [["Na", "2a", 0, 0, 0], ["Na", "4g", 0, 0.3406, 0], ["Np", "4h", 0, 0.1668, 0.5], ["V", "2d", 0, 0.5, 0.5], ["N", "4i", 0.2339, 0, 0.6873], ["N", "8j", 0.226, 0.3361, 0.6874]], "relaxed_in": "r²SCAN", "starting_structure": "a calculated one from the Alexandria database"}, "values": {"magnetic_order": "ferromagnetic", "kind_of_order_is_decided_in_this_method": false, "net_moment_μB_per_formula_unit": 4.0, "magnetisation_T": 0.3, "site_moments_μB": {"Np": 1.46, "V": 1.18, "N1": -0.15, "N2": -0.15}, "with_spin_orbit": {"sizes_of_spin_moments_μB": {"Np": 1.31, "V": 1.22}, "net_spin_moment_μB_per_formula_unit": 3.83}, "without_it_on_the_same_k_points": {"sizes_of_spin_moments_μB": {"Np": 1.46, "V": 1.18}, "net_spin_moment_μB_per_formula_unit": 4.0}, "list_of_orders": [{"order": "parallel spins", "energy_meV_per_magnetic_atom": 0}, {"order": "spins opposed in none of the Np–Np pairs at 3.29 Å, all of the V–V pairs at 5.91 Å and all of the Np–Np pairs at 5.92 Å", "energy_meV_per_magnetic_atom": 0.0}, {"order": "spins opposed in 2/3 of the Np–Np pairs at 3.29 Å, all of the V–V pairs at 5.91 Å and half of the Np–Np pairs at 5.92 Å", "energy_meV_per_magnetic_atom": 16.5}, {"order": "spins opposed in all of the Np–Np pairs at 3.29 Å, none of the V–V pairs at 5.91 Å and half of the Np–Np pairs at 5.92 Å", "energy_meV_per_magnetic_atom": 51}, {"order": "Np opposed to V (0.6 μB on V)", "energy_meV_per_magnetic_atom": 96}]}, "ground_state": {"method": "r²SCAN", "program": "dft", "energy_above_hull_meV_per_atom": 95}, "notes_on_the_results": {"notes": ["By their coarse meshes of k-points, the list's energies can be several meV off.", "The magnetic order is undecided, since the lowest states are too close to rank with confidence. One of them has opposed spins and no net moment, and the values are for another.", "This is the lowest state found from 15 collinear starts. The list's distances and energies, per Np or V atom, are from rougher runs with fewer k-points, on the structure relaxed from parallel spins. The gap depends on the order: in r²SCAN and on the same k-points, another state, with opposed spins and no net moment, has a gap of 0.44 eV. The list leaves out further states, from +16.9 up."]}}